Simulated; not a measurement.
{"formula": "Zr3Si", "space_group": "Pnma", "property": "orbital make-up of the electronic states", "method": {"name": "r²SCAN, with Löwdin's projections of the states", "program": "our DFT code", "known_error": "In our tests on 61 crystals, our DFT code and VASP agreed within 0.05 eV on a centre and 1 point on a share nine times in ten, but another choice of orbitals often changes a share by 10 to 60% of itself, and typically moves a centre by 0.1 eV, or by 0.3 for an early metal's d and 0.7 for a metal's p."}, "notes": ["Our DFT code projects the states on free atoms' orbitals, made orthogonal by Löwdin's method, and our own script averages over energy, so counts and shares are approximate.", "A shell's centre is the mean energy of the middle 80% of its filled states, over all its element's atoms, and its marks are the means around their 10% and 90% points. Its count includes its share of the bonds, so a formally empty shell has one too.", "Energies are from the Fermi level, and states are counted down to −17 eV. A shell may have gaps between its marks, so its centre is a mean and needn't be a level. Weight in a distant band can pull a mark far out, and the centre too.", "Densities of states are of both spins, and are converged to about 5%, except beside narrow peaks and in dips. Those at the Fermi level are averaged over about 0.1 eV, so beside a steep edge they take in its tail.", "The rest of the states lies in shells that aren't named, such as most elements' outer s, or in no orbital, as between the atoms. Most metals' empty p shells aren't projected on, so their neighbours' counts and shares take in part of that weight."], "values": {"filled_shells": {"Zr 4d": {"electrons_per_atom": 3.1, "centre_eV": -1.41, "lower_mark_eV": -4.0, "upper_mark_eV": -0.3}, "Si 3p": {"electrons_per_atom": 3.1, "centre_eV": -2.63, "lower_mark_eV": -4.0, "upper_mark_eV": -1.1}}, "states_at_the_fermi_level_per_eV_per_atom": 0.83, "mean_states_per_eV_per_atom_in_ranges_from_the_fermi_level": {"−1.5 to 0 eV": 1.13, "−0.3 to 0 eV": 0.89, "0 to 0.3 eV": 0.85, "0 to 1.5 eV": 0.74}, "shares_at_the_fermi_level_percent": {"Zr 4d": 86, "Si 3p": 4, "the rest": 10}, "states_at_the_fermi_level_per_eV_per_atom_of_its_element": {"Zr 4d": 0.95, "Si 3p": 0.13}}, "structure": {"cell": {"a": 6.999, "b": 8.517, "c": 5.612}, "sites": [["Zr", "4c", 0.0246, 0.25, 0.1193], ["Zr", "8d", 0.1856, 0.0426, 0.6383], ["Si", "4c", 0.3872, 0.25, 0.9145]], "relaxed_in": "r²SCAN", "starting_structure": "a calculated one from the Alexandria database"}, "ground_state": {"method": "r²SCAN", "program": "our DFT code", "energy_above_hull_meV_per_atom": 69, "magnetic_order": "none"}, "notes_on_the_results": {"notes": ["Within 1.5 eV of the Fermi level the density of states, per eV and atom and averaged over about 0.1 eV, is highest (1.43) at −0.70 eV. It stays above half of that from −1.78 to +0.42 eV, which reaches beyond those 1.5 eV. Within 1.5 eV of the Fermi level it is lowest (0.58) at +0.70 eV.", "The remaining notes are on the crystal's structure and ground state.", "Another structure of this formula, one from the Materials Project in space group P4_2/n, lies 45 meV per atom below the crystal."]}, "run_times": {"this_property": ["Our DFT code, r²SCAN single point with density of states (16 atoms, 140 k-points, 960-point k-mesh for the density of states): 44 s on 16 vCPUs (AMD EPYC)."]}}